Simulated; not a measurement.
{"formula": "Cs2PbI3Cl", "space_group": "Immm", "property": "effective masses", "method": {"name": "r²SCAN+rVV10 without spin–orbit coupling or phonons, as the bare bands' conductivity masses, averaged over each edge's carriers at 300 K", "program": "The DFT code and BoltzTraP2 26.3.1", "known_error": "Without spin–orbit coupling, masses in compounds of Tl, Pb, Bi, Po or At can be far off, and in our tests on two lead chalcogenides were about four times the measured ones or more."}, "notes": ["A carrier's mass is the harmonic mean over directions.", "The distance to the next band is the least at one k-point, among the states within 0.1 eV of the edge.", "Spin–orbit coupling on its heavy atoms can change the masses markedly.", "Values are capped at 50 mₑ. A heavier mass is only rough, and the interpolation's noise can make it far too light.", "Coordinates of k are in the reciprocal axes of the conventional cell.", "The remaining notes are on the crystal's structure and ground state.", "Without spin–orbit coupling, the gap in r²SCAN+rVV10 of a halide of Tl or Pb is typically about 10% too narrow.", "With spin–orbit coupling a gap in r²SCAN+rVV10 is usually too narrow, so it needn't be nearer the real one than the gap without."], "structure": {"cell": {"a": 5.626, "b": 6.191, "c": 19.344}, "sites": [["Cs", "4i", 0, 0, 0.3616], ["Pb", "2a", 0, 0, 0], ["I", "2d", 0.5, 0, 0.5], ["I", "4i", 0, 0, 0.1662], ["Cl", "2b", 0, 0.5, 0.5]], "relaxed_in": "r²SCAN+rVV10", "starting_structure": "a calculated one from the Alexandria database"}, "values": {"electron_mass_mₑ": 0.21, "electron_masses_by_direction_mₑ": {"along b": 0.076, "along a": 1.1, "along c": "over 50"}, "electron_density_of_states_mass_mₑ": 1.1, "effective_density_of_conduction_states_at_300_K_per_cm3": 2.9e+19, "conduction_bottom_at": "zone-boundary point k = (0.5, 0.5, 0)", "distance_to_the_next_conduction_band_eV": 0.32, "hole_mass_mₑ": 0.32, "hole_masses_by_direction_mₑ": {"along b": 0.16, "along a": 0.35, "along c": "over 50"}, "hole_density_of_states_mass_mₑ": 0.94, "effective_density_of_valence_states_at_300_K_per_cm3": 2.3e+19, "valence_top_at": "zone-boundary point k = (0.5, 0.5, 0)", "distance_to_the_next_valence_band_eV": 0.84}, "ground_state": {"method": "r²SCAN+rVV10", "program": "dft", "energy_above_hull_meV_per_atom": 40, "magnetic_order": "none"}, "notes_on_the_results": {"notes": ["Electrons, whose edge lies at the zone-boundary point k = (0.5, 0.5, 0): 0.076 mₑ along b, 1.14 along a and 210 along c, with a harmonic mean of 0.21. Their density-of-states mass, with all bands and valleys, is 1.10 mₑ. At the edge's own wavevector, the next band lies 0.39 eV higher. Among the states within 0.1 eV of the edge, that vertical distance falls to about 0.32 eV.", "Holes, whose edge lies at the zone-boundary point k = (0.5, 0.5, 0): 0.16 mₑ along b, 0.35 along a and 330 along c, with a harmonic mean of 0.32. Their density-of-states mass, with all bands and valleys, is 0.94 mₑ. At the edge's own wavevector, the next band lies 0.94 eV lower. Among the states within 0.1 eV of the edge, that vertical distance falls to about 0.84 eV."]}, "run_times": {"this_property": ["r²SCAN+rVV10 single point with band energies (7 atoms, 32 k-points, bands at 40 k-points): 23 s on 4 vCPUs (Intel Xeon).", "r²SCAN+rVV10 single point with band energies, 5 runs (7 atoms, 32 k-points): from 9 s (bands at 101 k-points) to 20 s (bands at 320 k-points) on 16 vCPUs (Intel Xeon), summing to 72 s.", "BoltzTraP2, band interpolation and Boltzmann transport (7 atoms, 3 bands, 630 irreducible k-points): 14 s on 4 vCPUs (AMD EPYC).", "Together these used 22 vCPU-minutes."]}}